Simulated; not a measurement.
{"reaction": "AsH2(NEt2) → AsH2(NHEt) + C2H4", "what": "Loss of an alkene from NEt2 in (diethylamino)arsine, in the gas", "ligands": {"NEt2": "diethylamido", "NHEt": "ethylamido"}, "about": "Each species is calculated as one uncharged molecule in vacuum, in its lowest form found, whatever its form in a real solid, liquid or vapour. Molecules are chosen to fill series, and some have never been made.", "series": ["Loss of an alkene from NEt2 in MH2(NEt2), in the gas", "Loss of an alkene from X in AsH2X, in the gas"], "method": {"program": "The DFT code, in Gaussian basis sets, with all electrons and scalar relativity (X2C).", "structures": "Shapes, conformers and spins were searched with the learned potential OrbMol-v2. The lowest few of each spin were then relaxed in PBE0-D3(BJ), which also gave the harmonic vibrations. That used x2c-TZVPPall on C and H, and the energies' basis on other atoms.", "energies": "Single points on those structures, each with a search for lower electronic states, in x2c-TZVPPall (quadruple zeta from K on) with added diffuse functions, and with no counterpoise correction. Open shells are unrestricted, and so is a singlet where that lowers it. Each species has the spin that is lowest in ωB97M-V, which is the main method. ωB97M(2) is a double hybrid.", "CCSD(T)": "On restricted Hartree–Fock orbitals, in x2c-TZVPPall, plus MP2's change on going to x2c-QZVPPall with added diffuse functions. Hf to Hg instead have cc-pwCVTZ-PP and cc-pwCVQZ-PP, with core potentials. The valence is correlated, with any shells just under it, and the rest is frozen. It isn't extrapolated to a complete basis.", "thermal_terms": "An ideal gas at 1 bar, of rigid rotors with PBE0-D3(BJ)'s unscaled harmonic vibrations. The entropy of modes under about 100 cm⁻¹ is damped by Grimme's formula. Only one conformer counts, so entropies and free energies of floppy molecules are rough. All the methods share these terms, and the spin–orbit shift.", "charges_and_bond_orders": "Intrinsic charges and spin populations come from the DFT code's own form of intrinsic atomic orbitals, and bond orders are Wiberg–Mayer indices in similar orbitals.", "spin_orbit_coupling": "Only degenerate radicals' first-order lowering is counted, from their PBE0 orbitals, or for a free atom from the DFT code's built-in PBE atom."}, "check_against_measurements": "This kind of step is unchecked, as the check had no such case. On 16 measured enthalpies of reductive elimination (of H2, CH4, SiH4 or a halogen, mostly from groups 13 and 14), ωB97M-V is off by a mean of 11 kJ/mol (3.7%), and passes the marks that were set beforehand.", "check_of_the_search": "Of 139 random reactions that were searched again, with 2.5 times the effort and other random starts, 0 of 263 species and 2 of 32 saddles came out over 4 kJ/mol lower. The largest fall in a barrier was 41 kJ/mol (13%). The reaction enthalpies moved by a mean of 0.1 kJ/mol (0.04%). That leaves out 1 whose repeat hadn't ended.", "products_less_reactants": {"enthalpy_at_298_K_kJ_per_mol": {"ωB97M-V": 72.6, "PBE0-D3(BJ)": 85.6, "r²SCAN-D4": 76.5, "ωB97M(2)": 75.3, "CCSD(T)": 70.8}, "agreement": "The 5 values agree on its sign. They span 15 kJ/mol, or 20% of ωB97M-V's.", "its_parts_kJ_per_mol": {"ωB97M-V electronic energy": 82.5, "spin–orbit shift": 0.0, "PBE0-D3(BJ) zero-point energy": -13.6, "heating to 298 K": 3.6}, "PBE0-D3(BJ)_entropy_at_298_K_J_per_mol_K": 165, "ωB97M-V_Gibbs_energy_at_1_bar_kJ_per_mol": {"298 K": 23, "500 K": -11, "700 K": -44}, "D3(BJ)_dispersion's_part_of_PBE0's_value_kJ_per_mol": 13.8}, "barrier": {"path": "One step, in the reactant's spin, in which a hydrogen moves from the alkyl group's second carbon to the ligand's donor atom, whose bond to that group breaks. No other mechanism was searched, and one may be faster.", "search": "It's the lowest found in 32 tries with the learned potential OrbMol-v2, refined in PBE0-D3(BJ). Only the potential's own saddle, which lies close by, was followed downhill to both sides.", "check_against_measurements": "This kind of step is unchecked, as the check had no such case. A check on 9 measured activation energies (of β-hydride elimination from alkyls of B, Al and Ga, and of the decay of SiH4, Si2H6 and GeH4) missed its marks, as only 5 gave a saddle in PBE0. With ωB97M-V added for such saddles, 9 of the same cases give one, and ωB97M-V is off by a mean of 10 kJ/mol (6.3%), and most on Si2H6, whose saddle lies under its products. Its changes between like molecules are 83% off, and too few are clear for a verdict.", "from_the_separate_reactants_to_the_saddle_without_tunnelling": {"enthalpy_at_298_K_kJ_per_mol": {"ωB97M-V": 270.4, "PBE0-D3(BJ)": 259.8, "r²SCAN-D4": 249.7, "ωB97M(2)": 271.1, "CCSD(T)": 267.7}, "agreement": "The 5 values agree on its sign. They span 21 kJ/mol, or 8% of ωB97M-V's.", "its_parts_kJ_per_mol": {"ωB97M-V electronic energy": 286.8, "spin–orbit shift": 0.0, "PBE0-D3(BJ) zero-point energy": -16.3, "heating to 298 K": -0.1}, "PBE0-D3(BJ)_entropy_at_298_K_J_per_mol_K": -1, "ωB97M-V_Gibbs_energy_at_1_bar_kJ_per_mol": {"298 K": 271, "500 K": 271, "700 K": 270}, "D3(BJ)_dispersion's_part_of_PBE0's_value_kJ_per_mol": -1.3}, "saddle_in_PBE0-D3(BJ)": {"imaginary_wavenumber_cm⁻¹": 1158, "breaking": [{"bond": "C–H", "length_Å": 1.696, "order": 0.28}, {"bond": "N–C", "length_Å": 1.573, "order": 0.84}], "forming": [{"bond": "N–H", "length_Å": 1.15, "order": 0.57}], "moving_hydrogen's_intrinsic_charge_e": 0.29, "centre's_intrinsic_charge_e": 0.3, "atoms_Å": "As 0.000 0.000 0.000; H 0.426 -0.934 -1.121; H -0.708 0.926 -0.976; C -2.549 -2.968 -0.626; C -2.525 -1.503 -0.811; N -1.554 -1.101 0.359; C -2.271 -0.689 1.584; C -2.881 0.695 1.523; H -1.421 -2.242 0.411; H -3.477 -3.388 -0.248; H -2.129 -3.551 -1.440; H -2.055 -1.143 -1.727; H -3.458 -0.961 -0.651; H -3.039 -1.451 1.744; H -1.570 -0.757 2.418; H -3.573 0.796 0.687; H -2.117 1.469 1.424; H -3.434 0.895 2.442"}}, "rates": {"method": "Transition-state theory for this one path, with no tunnelling or recrossing. It's capped where the step or its reverse would outrun the collisions of hard spheres 5 Å across. It's the forward rate alone, in the high-pressure limit, so a small molecule at a reactor's pressure can be far slower, and a surface far faster. The rates aren't checked against measurements, and an error of 10 kJ/mol changes one 8-fold at 300 °C. The methods share their entropies, whose error can be tenfold too, and isn't in the spread.", "200 °C": {"log10_of_the_rate_per_s": {"ωB97M-V": -16.9, "PBE0-D3(BJ)": -15.7, "r²SCAN-D4": -14.6, "ωB97M(2)": -17.0, "CCSD(T)": -16.6}, "spread_across_methods_in_powers_of_ten": 2.4, "in_ωB97M-V": {"set_by": "the saddle", "ΔH_kJ_per_mol": 271, "log10_of_the_prefactor_of_exp(−ΔH/RT)_per_s": 13.0}}, "300 °C": {"log10_of_the_rate_per_s": {"ωB97M-V": -11.6, "PBE0-D3(BJ)": -10.6, "r²SCAN-D4": -9.7, "ωB97M(2)": -11.6, "CCSD(T)": -11.3}, "spread_across_methods_in_powers_of_ten": 1.9, "in_ωB97M-V": {"set_by": "the saddle", "ΔH_kJ_per_mol": 271, "log10_of_the_prefactor_of_exp(−ΔH/RT)_per_s": 13.1}}, "400 °C": {"log10_of_the_rate_per_s": {"ωB97M-V": -7.8, "PBE0-D3(BJ)": -7.0, "r²SCAN-D4": -6.2, "ωB97M(2)": -7.9, "CCSD(T)": -7.6}, "spread_across_methods_in_powers_of_ten": 1.7, "in_ωB97M-V": {"set_by": "the saddle", "ΔH_kJ_per_mol": 271, "log10_of_the_prefactor_of_exp(−ΔH/RT)_per_s": 13.2}}}, "species": [{"species": "AsH2(NEt2)", "name": "(diethylamino)arsine", "formula": "C4H12AsN", "spin": "singlet", "starts_relaxed": {"by the learned potential": 32, "by DFT, until clearly higher": 3}, "in_PBE0-D3(BJ)": {"bonds_to_the_centre": [{"ligand": "H", "count": 1, "distances_Å": {"As–H": 1.519}, "bond_order": 0.97, "relaxed_force_constant_N_per_m": 278, "ligand's_intrinsic_charge_e": -0.03}, {"ligand": "H", "count": 1, "distances_Å": {"As–H": 1.538}, "bond_order": 0.94, "relaxed_force_constant_N_per_m": 250, "ligand's_intrinsic_charge_e": -0.07}, {"ligand": "NEt2", "count": 1, "distances_Å": {"As–N": 1.851}, "bond_order": 0.93, "relaxed_force_constant_N_per_m": 286, "ligand's_intrinsic_charge_e": -0.25}], "angles_degrees": {"H–As–H": [91], "H–As–N": [97, 100]}, "centre's_charge_e": {"intrinsic": 0.35, "Bader": 1.04}, "dipole_moment_D": 0.95, "highest_filled_level_eV": -6.34, "orbital_gap_eV": 6.07, "zero_point_energy_kJ_per_mol": 406.5, "entropy_at_298_K_J_per_mol_K": 388, "strongest_harmonic_infrared_bands_[cm⁻¹,km/mol]": [[783, 53], [1225, 59], [2085, 145], [2192, 116], [3130, 74]], "atoms_Å": "As 0.000 0.000 0.000; H -0.125 1.460 0.402; H -1.447 -0.275 0.442; C -1.689 2.280 -1.844; C -1.512 0.839 -2.274; N -0.270 0.245 -1.814; C 0.159 -0.903 -2.599; C -0.755 -2.120 -2.556; H -2.574 2.704 -2.321; H -0.820 2.875 -2.130; H -1.823 2.367 -0.765; H -2.392 0.256 -1.958; H -1.493 0.799 -3.370; H 0.270 -0.567 -3.636; H 1.158 -1.188 -2.258; H -1.752 -1.889 -2.934; H -0.860 -2.496 -1.535; H -0.346 -2.928 -3.168"}}, {"species": "AsH2(NHEt)", "name": "(ethylamino)arsine", "formula": "C2H8AsN", "spin": "singlet", "starts_relaxed": {"by the learned potential": 32, "by DFT, until clearly higher": 3}, "in_PBE0-D3(BJ)": {"bonds_to_the_centre": [{"ligand": "H", "count": 1, "distances_Å": {"As–H": 1.538}, "bond_order": 0.94, "relaxed_force_constant_N_per_m": 251, "ligand's_intrinsic_charge_e": -0.07}, {"ligand": "H", "count": 1, "distances_Å": {"As–H": 1.522}, "bond_order": 0.97, "relaxed_force_constant_N_per_m": 276, "ligand's_intrinsic_charge_e": -0.04}, {"ligand": "NHEt", "count": 1, "distances_Å": {"As–N": 1.844}, "bond_order": 0.95, "relaxed_force_constant_N_per_m": 295, "ligand's_intrinsic_charge_e": -0.26}], "angles_degrees": {"H–As–H": [91], "H–As–N": [95, 100]}, "centre's_charge_e": {"intrinsic": 0.37, "Bader": 1.05}, "dipole_moment_D": 1.13, "highest_filled_level_eV": -6.89, "orbital_gap_eV": 6.52, "zero_point_energy_kJ_per_mol": 258.8, "entropy_at_298_K_J_per_mol_K": 334, "strongest_harmonic_infrared_bands_[cm⁻¹,km/mol]": [[567, 76], [1161, 79], [2087, 166], [2177, 111], [2966, 52]], "atoms_Å": "As 0.000 0.000 0.000; H -1.187 -0.091 0.974; H 0.647 1.078 0.858; C -2.075 3.083 -1.925; C -1.607 2.220 -0.772; N -0.705 1.180 -1.229; H -2.736 3.876 -1.572; H -1.225 3.539 -2.435; H -2.631 2.491 -2.657; H -1.062 2.832 -0.047; H -2.477 1.810 -0.236; H -1.096 0.664 -2.007"}}, {"species": "C2H4", "name": "ethylene", "formula": "C2H4", "smiles": "C=C", "spin": "singlet"}], "run_times": ["search over shapes, conformers and spins, with the learned potential OrbMol-v2, 3 runs (6 to 18 atoms): 14 to 111 s each on 4 vCPUs (AMD EPYC).", "PBE0-D3(BJ) relaxations and vibrations, in the DFT code (18 atoms): 183 s on 8 vCPUs (AMD EPYC).", "single points in four functionals, with PBE0's charges and bond orders, in the DFT code, 2 runs (18 atoms): 105 to 106 s each on 8 vCPUs (AMD EPYC).", "PBE0-D3(BJ) relaxations and vibrations, in the DFT code, 2 runs (6 to 12 atoms): 10 to 144 s each on 4 vCPUs (AMD EPYC).", "single points in four functionals, with PBE0's charges and bond orders, in the DFT code, 2 runs (6 to 12 atoms): 17 to 96 s each on 4 vCPUs (AMD EPYC).", "CCSD(T) in a triple-zeta basis, and MP2 in a quadruple-zeta one, in the DFT code, 3 runs (12 to 18 atoms): 37 to 205 s each on 16 vCPUs (AMD EPYC).", "CCSD(T) in a triple-zeta basis, and MP2 in a quadruple-zeta one, in the DFT code (6 atoms): 5 s on 4 vCPUs (AMD EPYC).", "search for the saddle point, with the learned potential OrbMol-v2 (18 atoms): 301 s on 4 vCPUs (AMD EPYC).", "PBE0-D3(BJ) saddle search and vibrations, in the DFT code (18 atoms): 85 s on 8 vCPUs (AMD EPYC)."]}